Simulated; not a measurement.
{"material": "amorphous Sn₅₅In₃₉W₆ oxide", "nominal_atomic_percent": {"In": 13.61, "O": 65.1, "Sn": 19.2, "W": 2.09}, "how_its_cells_were_made": "The learned potential PET-MAD-S 1.6 cooled 6 melts of about 102 atoms (starting temperature 3500 to 3800 K) at 76 to 84 K/ps, with its pressure corrected to DFT's, to 45% of their starting temperature, and then to 300 K in a few ps. VASP, in r²SCAN+rVV10 without spin, then relaxed each glass's atoms and volume at 0 K. Springs kept the hot anions from pairing. So fast a quench leaves more disorder than a real glass has, and the composition may really crystallise or unmix.", "cell": "Number 6 of 6. One cell's values scatter about the glass's.", "atoms_in_the_cell": {"In": 14, "O": 67, "Sn": 20, "W": 2}, "structure": {"method": "A learned potential's quench, last relaxed in r²SCAN+rVV10 by our DFT code.", "cubic_cell_side_angstrom": 11.044, "positions_angstrom": {"In": [[7.24, 6.17, 2.63], [8.68, 9.73, 8.0], [5.44, 4.75, 10.88], [3.12, 2.08, 0.46], [2.22, 2.1, 5.18], [3.45, 7.69, 9.46], [10.64, 6.37, 8.8], [4.11, 4.54, 7.31], [7.86, 7.61, 10.76], [10.61, 1.96, 9.32], [10.16, 2.39, 5.89], [5.27, 9.81, 0.5], [2.67, 9.39, 6.38], [8.93, 6.97, 5.68]], "O": [[1.13, 0.34, 9.7], [7.07, 7.84, 6.08], [0.7, 10.45, 7.07], [0.44, 1.09, 4.67], [2.14, 4.75, 0.91], [6.66, 10.28, 7.3], [9.16, 0.43, 6.45], [1.43, 6.58, 9.83], [9.03, 6.05, 10.09], [3.2, 8.08, 3.06], [1.36, 10.73, 2.07], [4.72, 6.65, 8.02], [10.01, 2.71, 2.91], [6.29, 0.29, 10.36], [1.81, 2.7, 9.91], [4.94, 9.28, 9.12], [6.32, 1.79, 7.64], [4.58, 8.6, 5.79], [3.86, 6.13, 10.74], [8.88, 3.01, 7.52], [10.6, 4.95, 1.46], [10.83, 4.25, 9.6], [0.67, 3.65, 5.26], [2.71, 3.05, 3.37], [7.49, 8.2, 8.84], [9.11, 7.52, 1.43], [7.04, 4.16, 9.55], [3.28, 2.56, 6.85], [6.28, 10.94, 4.7], [0.97, 5.62, 3.64], [3.57, 0.0, 7.36], [8.15, 2.39, 4.9], [10.66, 6.21, 6.69], [1.09, 7.52, 1.54], [9.58, 8.85, 6.29], [2.14, 8.63, 8.25], [7.9, 8.44, 3.62], [2.32, 7.12, 5.67], [3.89, 5.7, 2.71], [7.49, 9.55, 0.75], [4.68, 3.36, 1.23], [6.39, 6.5, 0.72], [5.41, 9.76, 2.79], [6.52, 4.33, 3.46], [4.03, 4.05, 9.37], [9.17, 0.18, 9.38], [6.12, 4.2, 6.68], [10.19, 8.49, 9.15], [3.57, 8.63, 0.4], [5.75, 7.05, 3.88], [3.86, 1.11, 9.72], [0.56, 2.04, 7.52], [3.87, 4.85, 5.15], [9.03, 5.93, 3.86], [7.93, 4.3, 1.39], [1.1, 2.19, 1.44], [9.79, 10.87, 1.11], [3.41, 0.29, 4.33], [10.59, 8.45, 3.39], [7.39, 1.26, 1.89], [1.37, 9.56, 4.8], [2.06, 5.0, 7.67], [8.22, 5.7, 7.43], [5.39, 2.09, 3.8], [9.58, 10.81, 3.69], [9.23, 2.35, 10.83], [4.21, 0.6, 1.6]], "Sn": [[5.89, 8.2, 7.63], [5.29, 0.26, 8.57], [4.56, 3.9, 3.24], [0.63, 9.7, 8.91], [1.48, 9.02, 2.91], [1.04, 3.93, 2.43], [10.91, 0.93, 2.51], [10.52, 6.6, 2.58], [7.92, 2.89, 2.9], [8.15, 0.57, 0.09], [1.25, 5.45, 5.87], [3.89, 6.79, 4.49], [7.26, 0.99, 6.09], [10.62, 10.29, 5.39], [8.97, 9.4, 2.3], [2.4, 1.46, 8.32], [6.24, 8.88, 4.53], [2.95, 6.78, 1.32], [2.06, 4.69, 9.83], [9.35, 4.35, 11.04]], "W": [[4.83, 0.43, 3.31], [7.49, 4.14, 7.8]]}}, "density": {"method": "The volume that VASP's r²SCAN+rVV10 gave after the learned potential's quench.", "known_error": "It was 4% from the measured density (root mean square) in 45 oxide glasses and dense films.", "g_per_cm3": 6.68}, "thermal_conductivity": {"method": "Calculated by the harmonic theory of Allen and Feldman, in r²SCAN+rVV10 without spin, by our plane-wave PAW DFT code. That relaxed the cell's atoms again at its volume, to 0.003 eV/Å, and found its force constants by perturbation theory, at 500 eV and Γ. They were interpolated to 4×4×4 wavevectors, with the long-ranged forces of the Born charges. A mode's diffusivity sums its couplings to the others by the heat flux, and we gave that sum's delta function a Gaussian's standard deviation of 1 meV, which is four spacings of the lower half of the modes. The modes have Bose–Einstein statistics, and the structure is frozen at every temperature. Anharmonicity, the long free paths of sound waves, any electrons' heat and a film's interfaces are left out.", "known_error": "It usually reads low, and it failed its check on films. For about 55 bulk oxide glasses at room temperature, it gave a median 0.8 of the measured value, and 0.65 to 1.1 for eight in ten. About a quarter of those were measured as diffusivities, which we multiplied by our own heat capacities. For 19 oxide and nitride films the median was 0.8 too, but that range was 0.5 to 1.6, and it predicted the changes between one laboratory's films no better than assuming none. In–Zn and In–Ga–Zn oxides read 0.45 to 0.75, and no oxide of Hf or Zr could be checked. Other temperatures are nearly unchecked, and the cold values can be much lower still, as Si₃N₄'s was at 100 K.", "at_300_k_w_per_m_k": 0.764, "along_x_y_and_z_at_300_k_w_per_m_k": [0.786, 0.767, 0.74], "by_temperature_w_per_m_k": {"100 K": 0.436, "150 K": 0.569, "200 K": 0.659, "250 K": 0.721, "300 K": 0.764, "400 K": 0.817, "500 K": 0.846, "600 K": 0.863}}, "dielectric_response": {"method": "Perturbation theory in r²SCAN+rVV10 by our DFT code, on a shifted 2×2×2 mesh, with the ions' part from the harmonic modes at Γ. One soft mode can dominate that part in a cell.", "known_error": "These weren't themselves checked against measurements. In 356 oxide cells both constants were a median 2% above those of a method in VASP, whose static constant erred by about 25% against measured oxides. That one was 1.6 to 1.8 times too high for five of nine films with much La or Zr, and only 0.4 to 0.6 of the four highest measured constants, those of Nb₂O₅, SrTa₂O₆, LaLuO₃ and a bismuth borate.", "electronic_dielectric_constant": 4.34, "static_dielectric_constant": 15.6, "mean_born_charges_e": {"In": 3.46, "O": -2.08, "Sn": 4.04, "W": 4.95}}, "run_times": ["r²SCAN+rVV10 relaxation, perturbation theory with a field and Allen–Feldman sums in our DFT code (103 atoms): 638 s on 16 vCPUs (AMD EPYC)."]}